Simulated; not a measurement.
{"formula": "Nb10Sn3Ge3", "space_group": "Fmm2", "property": "orbital make-up of the electronic states", "method": {"name": "r²SCAN, with Löwdin's projections of the states", "program": "our DFT code", "known_error": "In our tests on 61 crystals, our DFT code and VASP agreed within 0.05 eV on a centre and 1 point on a share nine times in ten, but another choice of orbitals often changes a share by 10 to 60% of itself, and typically moves a centre by 0.1 eV, or by 0.3 for an early metal's d and 0.7 for a metal's p."}, "notes": ["Our DFT code projects the states on free atoms' orbitals, made orthogonal by Löwdin's method, and our own script averages over energy, so counts and shares are approximate.", "A shell's centre is the mean energy of the middle 80% of its filled states, over all its element's atoms, and its marks are the means around their 10% and 90% points. Its count includes its share of the bonds, so a formally empty shell has one too.", "Energies are from the Fermi level, and states are counted down to −17 eV. A shell may have gaps between its marks, so its centre is a mean and needn't be a level. Weight in a distant band can pull a mark far out, and the centre too.", "Densities of states are of both spins, and are converged to about 5%, except beside narrow peaks and in dips. Those at the Fermi level are averaged over about 0.1 eV, so beside a steep edge they take in its tail.", "The rest of the states lies in shells that aren't named, such as most elements' outer s, or in no orbital, as between the atoms. Most metals' empty p shells aren't projected on, so their neighbours' counts and shares take in part of that weight.", "These states are calculated without spin–orbit coupling, which would split Sn 5p."], "values": {"filled_shells": {"Nb 4d": {"electrons_per_atom": 4.3, "centre_eV": -2.24, "lower_mark_eV": -5.4, "upper_mark_eV": -0.5}, "Sn 5s": {"electrons_per_atom": 1.2, "centre_eV": -8.49, "lower_mark_eV": -9.4, "upper_mark_eV": -5.5}, "Sn 5p": {"electrons_per_atom": 2.8, "centre_eV": -3.37, "lower_mark_eV": -5.3, "upper_mark_eV": -1.5}, "Ge 4s": {"electrons_per_atom": 1.2, "centre_eV": -9.67, "lower_mark_eV": -11.7, "upper_mark_eV": -5.6}, "Ge 4p": {"electrons_per_atom": 2.8, "centre_eV": -3.85, "lower_mark_eV": -6.8, "upper_mark_eV": -1.9}}, "states_at_the_fermi_level_per_eV_per_atom": 0.49, "mean_states_per_eV_per_atom_in_ranges_from_the_fermi_level": {"−1.5 to 0 eV": 0.7, "−0.3 to 0 eV": 0.53, "0 to 0.3 eV": 0.5, "0 to 1.5 eV": 0.69}, "shares_at_the_fermi_level_percent": {"Nb 4d": 84, "Sn 5p": 5, "Ge 4p": 3, "Ge 4s": 1, "the rest": 7}, "states_at_the_fermi_level_per_eV_per_atom_of_its_element": {"Nb 4d": 0.67, "Sn 5s": 0.013, "Sn 5p": 0.12, "Ge 4s": 0.014, "Ge 4p": 0.091}}, "structure": {"cell": {"a": 5.177, "b": 14.948, "c": 14.825}, "sites": [["Nb", "8c", 0, 0.1031, 0], ["Nb", "8c", 0, 0.1022, 0.3596], ["Nb", "8c", 0, 0.1704, 0.7885], ["Nb", "8c", 0, 0.1767, 0.5749], ["Nb", "8d", 0.2483, 0, 0.6891], ["Sn", "4a", 0, 0, 0.5175], ["Sn", "8c", 0, 0.1692, 0.1813], ["Ge", "4a", 0, 0, 0.8511], ["Ge", "8b", 0.25, 0.25, 0.4303]], "relaxed_in": "r²SCAN", "starting_structure": "a calculated one from the Materials Project"}, "ground_state": {"method": "r²SCAN", "program": "our DFT code", "energy_above_hull_meV_per_atom": 11, "magnetic_order": "none"}, "notes_on_the_results": {"notes": ["Within 1.5 eV of the Fermi level the density of states, per eV and atom and averaged over about 0.1 eV, is highest (1.13) at +1.45 eV. Within 1.5 eV of the Fermi level it is lowest (0.49) at +0.10 eV."]}, "run_times": {"this_property": ["Our DFT code, r²SCAN single point with density of states (16 atoms, 8×8×8 k-mesh, 14×14×14 k-mesh for the density of states): 4.4 min on 16 vCPUs (AMD EPYC)."]}}